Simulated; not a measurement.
{"formula": "YAuGe", "space_group": "P6_3mc", "property": "Bader charges", "method": {"name": "r²SCAN, with Bader's analysis of the density", "program": "our DFT code", "known_error": "In our tests on over 100 crystals, our DFT code's and VASP's mean charges of an element differed by 0.01 e in the median, and by about 0.3 e at most, in perchlorates, where our DFT code's match a calculation with all the electrons."}, "notes": ["A Bader charge is not an oxidation state: in a salt it's usually smaller, and in an alloy it also counts how the atoms share the space.", "Our own script averages the atoms' charges, and gives any maximum of the density on a bond between two like atoms of a non-metal or metalloid to those atoms.", "Electrons between the atoms, as in an electride, count as an atom's unless the density has a maximum there.", "The values leave out spin–orbit coupling."], "caution": "The crystal's structure or ground state is in some doubt; see the notes after the results.", "values": {"mean_charges_e": {"Y": 1.78, "Au": -1.24, "Ge": -0.54}, "mean_basin_volumes_Å3": {"Y": 15.3, "Au": 26.1, "Ge": 21.3}}, "structure": {"cell": {"a": 4.422, "c": 7.414}, "sites": [["Y", "2a", 0, 0, 0], ["Au", "2b", "1/3", "2/3", 0.2163], ["Ge", "2b", "1/3", "2/3", 0.7914]], "relaxed_in": "r²SCAN", "starting_structure": "a measured one from the Crystallography Open Database"}, "ground_state": {"method": "r²SCAN", "program": "our DFT code", "energy_above_hull_meV_per_atom": 0, "magnetic_order": "none"}, "notes_on_the_results": {"notes": ["The remaining notes are on the crystal's structure and ground state.", "Learned potentials relaxed some other structures of this formula and put them higher, and DFT didn't calculate them, so one may still be lower.", "Spin–orbit coupling takes the ground state's density of states at the Fermi level from 0.13 to 0.10 per eV per atom."]}, "run_times": {"this_property": ["Our DFT code, r²SCAN single point with Bader charges (6 atoms, 847 k-points): 8 s on 4 vCPUs (AMD EPYC)."]}}